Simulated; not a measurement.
{"formula": "C7H11LaN10O6", "space_group": "I2_12_12_1", "property": "refractive index and optical absorption", "method": {"name": "r²SCAN+rVV10 by independent particles, moved to HSE06's gap, without excitons, local fields, phonons or spin–orbit coupling", "program": "dft", "known_error": "In our tests on 54 crystals with direct gaps over 1.2 eV, it missed the refractive index measured below the gap by 3% on average, while Abbe numbers were about a quarter too high, and absorption near the edge was often only half the measured."}, "notes": ["The remaining notes are on the crystal's structure and ground state.", "The gap in r²SCAN+rVV10 is typically 20 to 30% too narrow, by our tests."], "values": {"refractive_index_at_long_wavelengths": 1.72, "electronic_permittivity": 2.96, "refractive_index_at_589_nm": 1.76, "refractive_index_at_589_nm_by_polarisation": {"along a": 1.73, "along b": 1.9, "along c": 1.63}, "birefringence_at_long_wavelengths": 0.247, "birefringence_at_589_nm": 0.275, "abbe_number": 27, "onset_of_direct_absorption_at_1_per_μm_eV": 4.79, "onset_above_band_gap_eV": 0.09, "onset_of_direct_absorption_at_10_per_μm_eV": 4.86, "direct_absorption_at_589_nm_per_μm": 0, "efficiency_of_an_ideal_solar_cell_0.5_μm_thick_by_direct_absorption_percent": 0.0}, "structure": {"cell": {"a": 8.958, "b": 12.958, "c": 12.53}, "sites": [["La", "4c", 0, 0.25, 0.2146], ["C", "4a", 0.1553, 0, 0.25], ["C", "4a", 0.3205, 0, 0.25], ["C", "4b", 0.25, 0.2274, 0], ["C", "4b", 0.25, 0.3393, 0], ["C", "4b", 0.25, 0.5444, 0], ["C", "8d", 0.1632, 0.4889, 0.0713], ["O", "4b", 0.25, 0.843, 0], ["O", "4c", 0, 0.25, 0.4173], ["O", "8d", 0.0899, 0.0832, 0.2715], ["O", "8d", 0.2339, 0.2798, 0.7238], ["N", "8d", 0.0447, 0.45, 0.7406], ["N", "8d", 0.0952, 0.0837, 0.7341], ["N", "8d", 0.1628, 0.1691, 0.0613], ["N", "8d", 0.1633, 0.3856, 0.0725], ["N", "8d", 0.1977, 0.0719, 0.0365], ["H", "4b", 0.25, 0.6279, 0], ["H", "8d", 0.0797, 0.2212, 0.4614], ["H", "8d", 0.0914, 0.473, 0.3712], ["H", "8d", 0.2427, 0.1107, 0.5605], ["H", "8d", 0.1702, 0.2179, 0.7258], ["H", "8d", 0.171, 0.3418, 0.7313]], "relaxed_in": "r²SCAN+rVV10", "starting_structure": "a measured one from the Crystallography Open Database"}, "ground_state": {"method": "r²SCAN+rVV10", "program": "dft", "energy_above_hull_meV_per_atom": 209, "magnetic_order": "none"}, "notes_on_the_results": {"notes": ["Every transition is moved up by 0.84 eV, which makes the least direct gap 4.71 eV, as in HSE06. That is also its band gap, to within 0.02 eV.", "The transition across r²SCAN+rVV10's least direct gap, at Γ, is forbidden or nearly so: its Kane energy 2|p|²/m is under 0.01 eV. The first transition at that point whose mean Kane energy is 1 eV or more lies 0.19 eV higher.", "Some polarisation reaches 1 per μm at 4.74 eV, and at 4.86 eV all of them do, a spread of 0.12 eV. By axis, it is first reached at 4.74 eV along a, 4.80 eV along b and 4.86 eV along c.", "Up to 12 eV, the mean ε₂, smoothed by 0.1 eV, has peaks of 3.6 at 5.0 eV, 3.7 at 7.0 eV and 1.7 at 10.4 eV.", "Local fields, which are strong in a molecule or a molecular ion, would lower the index most along its bonds, and can halve the birefringence, though they hardly changed a carbonate's. r²SCAN+rVV10 misplaces the f levels of La, so the transitions from or to them are unreliable.", "The onsets share the error of HSE06's gap. In our tests on crystals other than halides to which it gave 4 to 6 eV, HSE06 missed 14 measured band gaps by 0.4 eV on average, nearly always too narrow, and 28 edges of absorption by as much, either way."]}, "run_times": {"this_property": ["HSE06 single point with band energies (70 atoms, 16 k-points, bands at 4 k-points): 60 s on 32 vCPUs (AMD EPYC).", "r²SCAN+rVV10 single point with independent-particle optics (70 atoms, 32 k-points, 16-point k-mesh for the optics, 333 bands, k·p interpolation between the k-points): 73 s on 16 vCPUs (AMD EPYC).", "r²SCAN+rVV10 single point with independent-particle optics (70 atoms, 32 k-points, 1 k-point for the optics, 131 empty bands): 70 s on 16 vCPUs (AMD EPYC).", "Together these used 70 vCPU-minutes."]}}